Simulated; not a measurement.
{"formula": "LaTa3O9", "space_group": "Pnma", "property": "point defect", "of": {"defect": "La on Ta's site", "site": ["Ta", "8d", 0.2188, 0.0022, 0.2836]}, "method": {"name": "DD-RSH-CAM supercell at one k-point, with the atoms held where r²SCAN left them after a search in PBEsol, and corrected for its size", "program": "VASP 6.6.1, with our DFT code for the band gap and the permittivities, and pydefect 0.10.1 for the correction", "known_error": "This sort of defect wasn't checked systematically, but donors' levels deeper than 0.1 eV were 0.4 eV from measured ones on average, and anion vacancies' 0.2 eV."}, "notes": ["Charges from +2 to −2 were calculated, in a supercell of 104 atoms whose images lie 10.1 Å apart. There, at one mean-value k-point, away from Γ, VASP relaxed 19 defect structures with PBEsol, and then, with r²SCAN, the best at each charge that the defect held. A relaxation stops, often at its first step in the second functional, once it is predicted to gain under 4 meV more in the first or 8 meV in the second, and that gain is counted. One that runs out of steps may have up to 50 meV left. The size correction (after Kumagai and Oba) uses a static permittivity taken as 30 to over 200 by axis. In our DFT code's perturbation theory with r²SCAN a polar vibration is too near zero in frequency to fix the permittivity, and that vibration is taken as real and very soft. Of two sites it is on the one that is lowest at a charge of −2, by 0.73 eV in PBEsol. Its other charges were started only there, and on another site its levels may differ.", "VASP then ran DD-RSH-CAM on six of the defect's structures and on the perfect cell, with the atoms held. Those are the states that were stable in r²SCAN or might become so, with any other spin that lay lowest in PBEsol but that neither of the two could hold, and the hybrid hasn't tested any other charge. The valence-band top is the perfect cell's highest level, moved by r²SCAN's step from its k-point to the true top, and the gap of 5.3 eV is DD-RSH-CAM's by our DFT code. These values leave out spin–orbit coupling, which narrows the ground state's gap by 0.03 eV. DD-RSH-CAM's share of exact exchange falls from 100% at short range to 19% at long range, which is the inverse of the crystal's electronic permittivity, and is half way between at 0.3 Å. Where a band edge is made of d levels whose shell isn't full, DD-RSH-CAM's gap can be far too wide: by 1 to 3 eV in the monoxides from MnO to NiO (Liu et al., 2020, J. Phys.: Condens. Matter 32, 015502). In our tests it is 0.7 eV too wide in TiO₂, whose shell is empty, and in LiCoO₂, whose cobalt has no moment, it is 6.5 eV where HSE06 gives 4.2.", "Where La has a partly filled d or f shell, its levels are less sure, since its structures and spins come from semilocal functionals, and a hybrid too can misplace such a shell.", "This La has no valence electron left to give once the defect's charge is −2, so at +2 the further holes are on the host's atoms. Only the nearest neighbours are listed, so longer bonds may be left out.", "The remaining notes are on the crystal's structure and ground state.", "In a wide-gap oxide of Ti, V, Nb, Ta, Mo or W, the gap in r²SCAN is typically 0 to 15% below the measured edge of absorption, by our tests."], "caution": "Some of these results are doubtful; see the notes after them.", "structure": {"cell": {"a": 6.589, "b": 7.685, "c": 12.528}, "sites": [["La", "4c", 0.0486, 0.25, 0.5231], ["Ta", "4a", 0, 0, 0], ["Ta", "8d", 0.2188, 0.0022, 0.2836], ["O", "4c", 0.1918, 0.25, 0.3186], ["O", "4c", 0.2938, 0.25, 0.7959], ["O", "4c", 0.4364, 0.25, 0.5204], ["O", "8d", 0.0271, 0.0327, 0.1565], ["O", "8d", 0.0899, 0.017, 0.6657], ["O", "8d", 0.2165, 0.5278, 0.4568]], "relaxed_in": "r²SCAN", "starting_structure": "a measured one from the Crystallography Open Database"}, "values": {"host_band_gap_eV": 5.28, "stable_charges": [2, -2], "further_charges_may_be_stable": true, "transition_levels": [{"charges": "+2/-2", "above_valence_band_eV": 1.86, "below_conduction_band_eV": 3.42}]}, "ground_state": {"method": "r²SCAN", "program": "our DFT code", "energy_above_hull_meV_per_atom": 0, "magnetic_order": "none"}, "notes_on_the_results": {"notes": ["As the Fermi level rises through the gap, the defect's charge goes from +2 to −2. (+2/−2) lies 1.86 eV above the valence-band top and 3.42 eV below the conduction-band bottom. It takes more than one electron at once (negative U), and there the charge +1 lies 0.09 eV higher, 0 lies 0.59 eV higher and −1 lies 0.24 eV higher.", "Counting from the valence-band top, the study from r²SCAN's energies, in HSE06's gap of 4.3 eV, has (+2/−2) at 1.16 eV. That puts (+2/−2) 3.13 eV below HSE06's conduction-band bottom.", "At a charge of −2, it has 7 O at 2.27 to 2.47 Å, where Ta had 7 O at 1.95 to 2.18 Å. At a charge of +2, it has 7 O at 2.24 to 2.53 Å, where Ta had 7 O at 1.95 to 2.18 Å, and lies 0.4 Å off the site, and one O atom has moved 1.2 Å off its site, and two O have formed a bond of 1.48 Å.", "At a charge of +1, DD-RSH-CAM leaves a force of 1.5 eV/Å, net of any in the perfect cell, on an atom of a localised state that misses being stable by 0.09 eV, so that state might gain up to some tenths of an eV by relaxing.", "Another form of this crystal is 4 meV per atom lower, so this one may be unstable to a distortion that this supercell can't hold."]}, "run_times": {"this_property": ["Our DFT code, r²SCAN DFPT permittivity and Born charges with their ground state (52 atoms, 18 k-points, further k-points of its own for the field's response): 1.9 min on 16 vCPUs (AMD EPYC).", "Our DFT code, RPA@r²SCAN dielectric matrix at one q-point with its ground state (52 atoms, 2 k-points, 2,646 empty bands, 100 eV screening cutoff): 3.9 min on 16 vCPUs (AMD EPYC).", "Our DFT code, DD-RSH-CAM single point (52 atoms, 8 k-points): 4.4 min on 16 vCPUs (AMD EPYC).", "Our DFT code, r²SCAN single point (52 atoms, 18 k-points): 13 s on 16 vCPUs (AMD EPYC).", "Our DFT code, HSE06 single point (52 atoms, 8 k-points): 3.9 min on 16 vCPUs (AMD EPYC).", "Our DFT code, r²SCAN single point with band energies (52 atoms, 32 k-points, bands at 4 k-points): 14 s on 16 vCPUs (AMD EPYC).", "Our DFT code, r²SCAN DFPT Γ-point phonons, permittivity and Born charges with their ground state (52 atoms, 18 k-points, further k-points of its own for the field's response): 5.3 min on 16 vCPUs (AMD EPYC).", "Our DFT code, r²SCAN DFPT Γ-point phonons with their ground state (52 atoms, 72 k-points): 11 min on 16 vCPUs (AMD EPYC).", "pydefect, finite-size charge corrections, 32 runs: 2 to 17 s each on 4 vCPUs (AMD EPYC), summing to 2.4 min.", "Its runs, timed or not, include those on the perfect crystal, and the semilocal search for the defect's structures."]}}